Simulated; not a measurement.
{"formula": "LaCO", "space_group": "C2/m", "property": "Bader charges", "method": {"name": "r²SCAN, with Bader's analysis of the density", "program": "our DFT code", "known_error": "In our tests on over 100 crystals, our DFT code's and VASP's mean charges of an element differed by 0.01 e in the median, and by about 0.3 e at most, in perchlorates, where our DFT code's match a calculation with all the electrons."}, "notes": ["A Bader charge is not an oxidation state: in a salt it's usually smaller, and in an alloy it also counts how the atoms share the space.", "Our own script averages the atoms' charges, and gives any maximum of the density on a bond between two like atoms of a non-metal or metalloid to those atoms.", "The remaining notes are on the crystal's structure and ground state.", "The gap in r²SCAN is typically 20 to 30% too narrow, by our tests."], "structure": {"cell": {"a": 7.087, "b": 4.003, "c": 7.351, "beta": 95.47}, "sites": [["La", "4i", 0.184, 0, 0.2077], ["C", "4i", 0.4594, 0, 0.5718], ["O", "4i", 0.1524, 0, 0.8794]], "relaxed_in": "r²SCAN", "starting_structure": "a calculated one from the Materials Project"}, "values": {"mean_charges_e": {"La": 2.1, "C": -0.74, "O": -1.36}, "mean_basin_volumes_Å3": {"La": 19.5, "C": 17.1, "O": 15.2}}, "ground_state": {"method": "r²SCAN", "program": "our DFT code", "energy_above_hull_meV_per_atom": 34, "magnetic_order": "none"}, "run_times": {"this_property": ["Our DFT code, r²SCAN single point with Bader charges (6 atoms, 405 k-points): 9 s on 4 vCPUs (AMD EPYC)."]}}